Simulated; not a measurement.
{"material": "amorphous Nb₀.₉Ga₀.₁O₂.₄ on monolayer WS₂", "family": "amorphous insulators on monolayer channels", "design": {"channel": "WS2", "host": "Nb", "guest": "Ga", "share": 0.1, "nitrogen": 0}, "what": "band alignment of amorphous Nb₀.₉Ga₀.₁O₂.₄ and monolayer WS₂, as the mean of 15 stacks", "method": "A stack is periodic, with one perfect trigonal prismatic sheet of 12 formula units between the two faces of a film of the insulator. The film was melted and quenched alone by the learned potential PET-MAD, with every mass set to 25 u, and four hydrogens on each face, which extra anions balance (two H₂O in an oxide). Restraints kept it within 21 Å, the anions apart, and each hydrogen on an anion near its face. That potential, with D3's dispersion, laid the sheet on the film and set the stack's height. Then r²SCAN+rVV10 relaxed its atoms for up to about eight steps at Γ, and r²SCAN at one other k-point lined up the sheet and the film's middle by the potentials at their atoms. The insulator's edges are medians over 6 cells of the glass alone, which PET-MAD quenched and r²SCAN relaxed. They are from PBE0 with 1/ε∞ of exact exchange, in one snapshot of PET-MAD's zero-point and 300 K vibrations. The sheet is cut from the 2H crystal, as r²SCAN+rVV10 relaxes that. Its edges are the free sheet's in HSE06, each moved as spin–orbit coupling moves r²SCAN's. The code is our DFT code, but for the crystal, the spin–orbit shifts and the glass's ε∞, which are VASP's. VASP is version 6.6.1, in our patched build r9 for the channel, and our patched build r10 for the permittivity. Stacks and cells of the glass are tested by their structures, with limits of our own, and those that fail are left out of the means. A stack fails if its film flew apart in the melt, if its film is polarised, if it holds a molecule of N₂, or if it partly crystallised. A cell of the glass fails for either of the last two reasons, and also counts as partly crystallised if neighbouring cations' bond-order vectors q₆ overlap by over 0.5 on average. One with a bond between two anions is also run in r²SCAN on 2×2×2 k-points, and fails unless it has a gap of at least 0.5 eV there. Any that fail several tests are counted under only one. The method's own check against measurements was made without these tests. A film counts as polarised if its ions' formal charges, such as −2 for O, add up to a dipole of over 15 e Å, or if its potential varies by over 1 eV with depth. That potential is r²SCAN's at the atoms, less the bulk glass's, averaged over each of six layers 3 Å deep, and without the part that the two surfaces share in the median of this design's films. In 2 of the 6 cells of the glass that count, the conduction edge passes over a different number of empty levels in the snapshot than at rest, so its shift with the vibrations is partly a change of level. PET-MAD gives forces in two ways, as the gradient of its energy and by a quicker direct prediction, which needn't agree with it. The glass alone was quenched with the gradient. The stacks, and the glasses in the method's own check against measurements, were quenched with the direct forces. The optical permittivity is from r²SCAN in VASP.", "check_against_measurements": {"summary": "This method failed its check, against 20 barriers for holes by photoemission on MoS₂ and WS₂ of one or more layers. A change of insulator was 1.31 eV off (root mean square), where 0.5 was allowed and predicting no change gives 1.28. The values were 1.0 eV off, and the worst, one each of TiO₂ and ZnO, 2.5 eV. Three changes of channel on silica were 0.95 eV off, against 0.57. Six conduction edges by internal photoemission were from 0.4 eV too low to 1.4 eV too high. These figures are from before hydrogen was tethered to the anions in the melt. The channel's gap, which the barrier for electrons subtracts, is unchecked, as are the density, the permittivity and the bonds.", "properties": {}}, "caveats": ["A stack has a gap if r²SCAN gives it over 0.3 eV at its one k-point. The others are averaged in, and the mean is unsound if they are the majority.", "By our own rule, a cell is partly crystallised if its cations' strongest Bragg peak is over half a perfect crystal's. Glassy ones have 0.15 to 0.4 of it, and some lie between.", "The hybrid's gaps of these glasses can miss those of real films by about 2 eV either way. Silica's is 9.9 eV against a measured 8.9 (Afanas'ev and Stesmans, 2000).", "The quick quench leaves defects in some films, such as molecules of water, or silicon with under four anions."], "caution": "Some of these results are doubtful; see the notes after them.", "percent_of_stacks_with_a_gap": 100.0, "channel_gap_ev": 2.09, "values": {"electron_barrier_ev": -0.157, "hole_barrier_ev": 3.027, "insulator_gap_ev": 4.959, "density_g_cm3": 3.877, "optical_permittivity": 4.018}, "standard_errors_of_sampling": {"electron_barrier_ev": 0.098, "hole_barrier_ev": 0.092, "insulator_gap_ev": 0.053, "density_g_cm3": 0.077, "optical_permittivity": 0.092}, "standard_deviation_between_stacks_ev": 0.335, "with_the_glass_edges_from": {"r2scan": {"electron_barrier_ev": -0.755, "hole_barrier_ev": 2.186}, "hse06": {"electron_barrier_ev": -0.436, "hole_barrier_ev": 2.894}, "dielectric_dependent_pbe0_at_rest": {"electron_barrier_ev": -0.048, "hole_barrier_ev": 3.248}}, "tests_of_the_structures": {"stacks": {"calculated": 16, "passed": 15, "polarised": 1}, "cells_of_the_glass": {"calculated": 6, "passed": 6}}, "estimate_for_four_sheets": {"how": "No such stack was calculated. Four free sheets' edges are placed by the potentials at their outermost sheet's atoms, in the monolayer's line-up. They are from a 6×6 k-mesh, which can widen the gap by about 0.1 eV.", "electron_barrier_ev": -0.122, "hole_barrier_ev": 3.408, "channel_gap_ev": 1.674}, "definitions": "The barrier for holes is the channel's valence edge less the insulator's, and that for electrons is the insulator's conduction edge less the channel's. By our own rule, the glass's valence edge passes over one filled level for every 20 anions, which in oxides usually puts it 0.2 to 0.7 eV under the highest, and with nitrogen can put it further. Its conduction edge passes over up to as many empty levels that are spread over fewer than ten atoms.", "notes_on_the_results": {"caveats": ["The barriers rest on the dipoles of the film's faces, which the potential and the assumed amount of hydrogen set, and the standard errors leave that out. The potential feels no long-range field, and nothing keeps a film unpolarised. So a stack's barriers are for the film's middle, between faces whose own can differ by up to 1 eV in the stacks that count. An insulator that is grown on a sheet may meet it quite differently, and its screening of the sheet's gap isn't included."]}, "run_times": ["r²SCAN and HSE06 on the channel in our DFT code, 2 runs (3 to 12 atoms): 22 to 28 s each on 16 vCPUs (AMD EPYC, Intel Xeon).", "melt and quench of the film with PET-MAD, 16 runs (121 atoms): 772 to 2,103 s each on 4 vCPUs (AMD EPYC, Intel Xeon).", "relaxation of the sheet on the film with PET-MAD and D3, 16 runs (157 atoms): 383 to 589 s each on 4 vCPUs (AMD EPYC, Intel Xeon).", "r²SCAN+rVV10 relaxation of the stack in our DFT code, 16 runs (157 atoms): 59 to 190 s each on 16 vCPUs (AMD EPYC, Intel Xeon).", "melt, quench and vibrations of the glass with PET-MAD, on its energy's gradient, 6 runs (102 atoms): 3,285 to 3,329 s each on 4 vCPUs (AMD EPYC).", "r²SCAN relaxation of the glass in our DFT code, 6 runs (102 atoms): 168 to 467 s each on 16 vCPUs (AMD EPYC, Intel Xeon).", "levels of the glass in our DFT code, once with HSE06 and twice with dielectric-dependent PBE0, 6 runs (102 atoms): 267 to 766 s each on 16 vCPUs (AMD EPYC, Intel Xeon)."]}